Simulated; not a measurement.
{"formula": "LaBi3Te6", "space_group": "P2_1/m", "property": "point defect", "of": {"defect": "Bi on Te's site", "site": ["Te", "2e", 0.1217, 0.25, 0.4759]}, "method": {"name": "r²SCAN+rVV10 supercell at one k-point, searched from several starting structures in PBEsol, corrected for its size, and set against HSE06's band edges", "program": "VASP 6.6.1, with our DFT code for the band edges and the permittivity, and pydefect 0.10.1 for the correction"}, "notes": ["Only the nearest neighbours are listed, so longer bonds may be left out.", "The remaining notes are on the crystal's structure and ground state.", "The ground state's band edges weren't searched for again with spin–orbit coupling, so its gap with that may be too wide. The ground state's two gaps alone don't show whether spin–orbit coupling has inverted the bands.", "Without spin–orbit coupling, the gap in r²SCAN+rVV10 of a compound of Pb, Bi or Po can be far wider than the real one, as it is in PbTe and Bi₂Te₃.", "With spin–orbit coupling a gap in r²SCAN+rVV10 is usually too narrow, unless the bands are inverted, so it needn't be nearer the real one than the gap without."], "caution": "Some of these results are doubtful; see the notes after them.", "structure": {"cell": {"a": 13.141, "b": 4.403, "c": 13.132, "beta": 110.34}, "sites": [["La", "2e", 0.1959, 0.25, 0.0437], ["Bi", "2e", 0.3423, 0.25, 0.4501], ["Bi", "2e", 0.6028, 0.25, 0.1483], ["Bi", "2e", 0.9598, 0.25, 0.6953], ["Te", "2e", 0.1217, 0.25, 0.4759], ["Te", "2e", 0.2342, 0.25, 0.8005], ["Te", "2e", 0.5626, 0.25, 0.3862], ["Te", "2e", 0.6011, 0.25, 0.9201], ["Te", "2e", 0.7577, 0.25, 0.7478], ["Te", "2e", 0.9721, 0.25, 0.1081]], "relaxed_in": "r²SCAN+rVV10", "starting_structure": "a calculated one from the Alexandria database"}, "values": {"host_band_gap_eV": 1.13, "stable_charges": [0, -1], "transition_levels": [{"charges": "0/-1", "above_valence_band_eV": 0.01, "below_conduction_band_eV": 1.12, "kind": "shallow acceptor"}], "formation_energy_with_fermi_level_at_valence_band_top_eV": {"0": 0.96, "-1": 0.97}, "formation_energy_with_fermi_level_in_mid_gap_eV": 0.41, "growth_for_these_energies": {"favours_the_defect": "most", "chemical_potentials_from_elements_at_0_K_eV": {"Bi": -0.04, "Te": -0.42}, "in_equilibrium_with": ["the phases into which the crystal would decompose, in its place", "solid Bi₄Te₃ from the Materials Project", "solid Bi₂Te₃ from the Materials Project"]}}, "ground_state": {"method": "r²SCAN+rVV10", "program": "our DFT code", "energy_above_hull_meV_per_atom": 27, "magnetic_order": "none"}, "notes_on_the_results": {"notes": ["Charges from +1 to −1 were calculated, in a supercell of 60 atoms whose images lie 13.1 Å apart. There, at one mean-value k-point, away from Γ, VASP relaxed eleven defect structures with PBEsol, and then, with r²SCAN+rVV10, the best at each charge that the defect held. A relaxation stops, often at its first step in the second functional, once it is predicted to gain under 4 meV more in the first or 8 meV in the second, and that gain is counted. One that runs out of steps may have up to 50 meV left. The size correction (after Kumagai and Oba) uses a static permittivity of 25 to 43 by axis. Of three sites it is on the one that is lowest at a charge of −1, by 0.26 and 0.73 eV in PBEsol. Its other charges were started only there, and on another site its levels may differ. Of the six sites that Te has, only three were calculated.", "Aligned by the mean electrostatic potential, HSE06's valence-band top lies 0.15 eV below r²SCAN+rVV10's, and its conduction-band bottom 0.08 eV above r²SCAN+rVV10's, whose gap is 0.90 eV with the supercell's settings. These values leave out spin–orbit coupling, which narrows the ground state's gap by 0.79 eV. Unless it is said below, a deep level stays put while those edges move, so its depth changes by that edge's shift.", "The level (0/−1) is shallow: no deeper state of its hole was found by a search that began in PBEsol, and a hydrogen-like model with a calculated band mass of 0.78 free-electron masses binds it by under 0.01 eV.", "At a charge of −1, it has 3 Bi at 3.05 to 3.09 Å, where Te had 3 Bi at 3.03 to 3.06 Å, and lies 0.3 Å off the site.", "These energies put the crystal 27 meV per atom above its competing phases of other formulas, which is within the functional's error, so it is taken as level with them, which narrows the chemical potentials' range or fixes them.", "With the Fermi level at the valence-band top, the formation energy is 0.98 eV at a charge of +1. By these runs that charge is never stable, and in a larger cell the defect may not keep it.", "With the Fermi level less than 0.15 eV below the conduction-band bottom its energy is below zero, so it would form until it had pushed the Fermi level back."], "on_the_method": {"known_error": "This sort of defect wasn't checked systematically, but donors' levels deeper than 0.1 eV were 0.4 eV from measured ones on average, and anion vacancies' 0.6 eV; formation energies were 0.5 eV off for Schottky and Frenkel pairs, nearly all in halides, and a like calculation of neutral oxygen vacancies was 0.8 eV off."}}, "run_times": {"this_property": ["Our DFT code, r²SCAN single point (20 atoms, 18 k-points): 17 s on 4 vCPUs (AMD EPYC).", "Our DFT code, r²SCAN single point (20 atoms, 56 k-points): 16 s on 16 vCPUs (AMD EPYC).", "Our DFT code, r²SCAN single point with band energies, 4 runs (20 atoms): from 13 s (36 k-points, bands at 4 k-points) to 28 s (18 k-points, bands at 45 k-points) on 16 vCPUs (AMD EPYC), summing to 90 s.", "Our DFT code, HSE06 single point with band energies (20 atoms, 18 k-points, bands at 3 k-points): 6.2 min on 32 vCPUs (AMD EPYC).", "Our DFT code, r²SCAN DFPT Γ-point phonons, permittivity and Born charges with their ground state (20 atoms, 36 k-points, 256-point k-mesh for the field's response in a reduced basis): 54 min on 16 vCPUs (AMD EPYC).", "Our DFT code, r²SCAN DFPT permittivity and Born charges with their ground state (20 atoms, 140 k-points, further k-points of its own for the field's response): 6.6 min on 16 vCPUs (AMD EPYC).", "pydefect, finite-size charge corrections, 11 runs: 2 s each on 4 vCPUs (Intel Xeon), summing to 22 s.", "Its runs, timed or not, include those on the perfect crystal, and any on an element, but not those behind its hull of competing phases."]}}